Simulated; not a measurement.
{"series": "Ions by the loss of X from Ga(NMe2)2X, in the gas", "what_changes": "the ligand X", "about": "These values are gathered from the members' own records, and the series may have further members that aren't given here. A pair of members is compared in the methods that have both. The methods disagree on it if two put it in opposite orders, each by more than any stated margin, and it's otherwise too close to tell if one is within that margin. Signs are counted likewise. A percentage is null where the mean size is within the margin. Agreement between methods doesn't show that they're right.", "quantities": [{"quantity": "the threshold at 0 K of dissociative attachment, with the electron on what is lost, in eV", "methods_and_checks": ["A threshold is the least energy that an electron has to bring for the parts at rest, with no barrier or resonance calculated, and a negative one means that the step gives out energy. Single points in PySCF, in a triple-zeta basis with diffuse functions (quadruple zeta for CCSD(T)), on ωB97X-D3(BJ) structures, with a shared spin–orbit shift and, unless the value is vertical, zero-point energy. A member may never have been made. Each ion has the lowest form that any start reached. Other isomers weren't searched for, and may lie lower. Thresholds of attachment aren't checked against measurements."], "members": [{"member": "e⁻ + GaH(NMe2)2 → Ga(NMe2)2 + H⁻ (X = H)", "ωB97M-V": 2.74, "PBE0-D3(BJ)": 2.76, "r²SCAN-D4": 2.66, "B2GP-PLYP-D3(BJ)": 2.92, "CCSD(T)": 2.8}, {"member": "e⁻ + GaMe(NMe2)2 → Ga(NMe2)2 + CH3⁻ (X = Me)", "ωB97M-V": 3.26, "PBE0-D3(BJ)": 3.25, "r²SCAN-D4": 3.11, "B2GP-PLYP-D3(BJ)": 3.28}, {"member": "e⁻ + GaCl(NMe2)2 → Ga(NMe2)2 + Cl⁻ (X = Cl)", "ωB97M-V": 0.99, "PBE0-D3(BJ)": 0.97, "r²SCAN-D4": 0.88, "B2GP-PLYP-D3(BJ)": 1.03}, {"member": "e⁻ + Ga(NMe2)3 → Ga(NMe2)2 + NMe2⁻ (X = NMe2, dimethylamido)", "ωB97M-V": 2.71, "PBE0-D3(BJ)": 2.6, "r²SCAN-D4": 2.44, "B2GP-PLYP-D3(BJ)": 2.75}], "agreement": {"margin": 0.05, "all methods": {"on_each_member's_sign": {"agree": 4, "disagree": 0}, "on_each_pair's_order": {"agree": 5, "disagree": 0, "too_close_to_tell": 1}}, "PBE0-D3(BJ) against ωB97M-V": {"on_each_member's_sign": {"agree": 4, "disagree": 0}, "on_each_pair's_order": {"agree": 5, "disagree": 0, "too_close_to_tell": 1}, "mean_difference": -0.03, "mean_absolute_difference_as_percent_of_the_mean_size": 1.6, "mean_absolute_difference_in_changes_between_members_as_percent_of_their_mean_size": 5.8}, "r²SCAN-D4 against ωB97M-V": {"on_each_member's_sign": {"agree": 4, "disagree": 0}, "on_each_pair's_order": {"agree": 5, "disagree": 0, "too_close_to_tell": 1}, "mean_difference": -0.152, "mean_absolute_difference_as_percent_of_the_mean_size": 6.3, "mean_absolute_difference_in_changes_between_members_as_percent_of_their_mean_size": 8.9}, "B2GP-PLYP-D3(BJ) against ωB97M-V": {"on_each_member's_sign": {"agree": 4, "disagree": 0}, "on_each_pair's_order": {"agree": 5, "disagree": 0, "too_close_to_tell": 1}, "mean_difference": 0.07, "mean_absolute_difference_as_percent_of_the_mean_size": 2.9, "mean_absolute_difference_in_changes_between_members_as_percent_of_their_mean_size": 7.0}}}, {"quantity": "the threshold at 0 K of dissociative ionisation, in eV", "methods_and_checks": ["A threshold is the least energy that an electron has to bring for the parts at rest, with no barrier or resonance calculated, and a negative one means that the step gives out energy. Single points in PySCF, in a triple-zeta basis with diffuse functions (quadruple zeta for CCSD(T)), on ωB97X-D3(BJ) structures, with a shared spin–orbit shift and, unless the value is vertical, zero-point energy. A member may never have been made. Each ion has the lowest form that any start reached. Other isomers weren't searched for, and may lie lower. The check that follows covers only the members that are marked as within it. On 16 measured thresholds of dissociative ionisation (of halomethanes, three hydrides and three carbonyls), ωB97M-V is off by a mean of 0.25 eV (2.1%), which passes the limit of 3% that was set beforehand, as do its trends."], "members": [{"member": "e⁻ + GaH(NMe2)2 → Ga(NMe2)2⁺ + H + 2 e⁻ (X = H)", "ωB97M-V": 9.7, "PBE0-D3(BJ)": 9.57, "r²SCAN-D4": 9.66, "B2GP-PLYP-D3(BJ)": 9.56, "CCSD(T)": 9.71}, {"member": "e⁻ + GaMe(NMe2)2 → Ga(NMe2)2⁺ + CH3 + 2 e⁻ (X = Me)", "ωB97M-V": 9.51, "PBE0-D3(BJ)": 9.41, "r²SCAN-D4": 9.31, "B2GP-PLYP-D3(BJ)": 9.37}, {"member": "e⁻ + GaCl(NMe2)2 → Ga(NMe2)2⁺ + Cl + 2 e⁻ (X = Cl)", "ωB97M-V": 10.77, "PBE0-D3(BJ)": 10.72, "r²SCAN-D4": 10.77, "B2GP-PLYP-D3(BJ)": 10.68}, {"member": "e⁻ + Ga(NMe2)3 → Ga(NMe2)2⁺ + NMe2 + 2 e⁻ (X = NMe2, dimethylamido)", "ωB97M-V": 9.37, "PBE0-D3(BJ)": 9.23, "r²SCAN-D4": 9.17, "B2GP-PLYP-D3(BJ)": 9.35}], "agreement": {"margin": 0.05, "all methods": {"on_each_member's_sign": {"agree": 4, "disagree": 0}, "on_each_pair's_order": {"agree": 5, "disagree": 0, "too_close_to_tell": 1}}, "PBE0-D3(BJ) against ωB97M-V": {"on_each_member's_sign": {"agree": 4, "disagree": 0}, "on_each_pair's_order": {"agree": 6, "disagree": 0}, "mean_difference": -0.105, "mean_absolute_difference_as_percent_of_the_mean_size": 1.1, "mean_absolute_difference_in_changes_between_members_as_percent_of_their_mean_size": 6.8}, "r²SCAN-D4 against ωB97M-V": {"on_each_member's_sign": {"agree": 4, "disagree": 0}, "on_each_pair's_order": {"agree": 6, "disagree": 0}, "mean_difference": -0.11, "mean_absolute_difference_as_percent_of_the_mean_size": 1.1, "mean_absolute_difference_in_changes_between_members_as_percent_of_their_mean_size": 17.3}, "B2GP-PLYP-D3(BJ) against ωB97M-V": {"on_each_member's_sign": {"agree": 4, "disagree": 0}, "on_each_pair's_order": {"agree": 5, "disagree": 0, "too_close_to_tell": 1}, "mean_difference": -0.0975, "mean_absolute_difference_as_percent_of_the_mean_size": 1.0, "mean_absolute_difference_in_changes_between_members_as_percent_of_their_mean_size": 9.3}}}, {"quantity": "the threshold at 0 K of dissociative attachment, with the electron on what remains, in eV", "methods_and_checks": ["A threshold is the least energy that an electron has to bring for the parts at rest, with no barrier or resonance calculated, and a negative one means that the step gives out energy. Single points in PySCF, in a triple-zeta basis with diffuse functions (quadruple zeta for CCSD(T)), on ωB97X-D3(BJ) structures, with a shared spin–orbit shift and, unless the value is vertical, zero-point energy. A member may never have been made. Each ion has the lowest form that any start reached. Other isomers weren't searched for, and may lie lower. Thresholds of attachment aren't checked against measurements."], "members": [{"member": "e⁻ + GaH(NMe2)2 → Ga(NMe2)2⁻ + H (X = H)", "ωB97M-V": 1.81, "PBE0-D3(BJ)": 1.78, "r²SCAN-D4": 1.77, "B2GP-PLYP-D3(BJ)": 1.85, "CCSD(T)": 1.87}, {"member": "e⁻ + GaMe(NMe2)2 → Ga(NMe2)2⁻ + CH3 (X = Me)", "ωB97M-V": 1.63, "PBE0-D3(BJ)": 1.62, "r²SCAN-D4": 1.42, "B2GP-PLYP-D3(BJ)": 1.66}, {"member": "e⁻ + GaCl(NMe2)2 → Ga(NMe2)2⁻ + Cl (X = Cl)", "ωB97M-V": 2.89, "PBE0-D3(BJ)": 2.93, "r²SCAN-D4": 2.88, "B2GP-PLYP-D3(BJ)": 2.97}, {"member": "e⁻ + Ga(NMe2)3 → Ga(NMe2)2⁻ + NMe2 (X = NMe2, dimethylamido)", "ωB97M-V": 1.49, "PBE0-D3(BJ)": 1.44, "r²SCAN-D4": 1.28, "B2GP-PLYP-D3(BJ)": 1.64}], "agreement": {"margin": 0.05, "all methods": {"on_each_member's_sign": {"agree": 4, "disagree": 0}, "on_each_pair's_order": {"agree": 5, "disagree": 0, "too_close_to_tell": 1}}, "PBE0-D3(BJ) against ωB97M-V": {"on_each_member's_sign": {"agree": 4, "disagree": 0}, "on_each_pair's_order": {"agree": 6, "disagree": 0}, "mean_difference": -0.0125, "mean_absolute_difference_as_percent_of_the_mean_size": 1.7, "mean_absolute_difference_in_changes_between_members_as_percent_of_their_mean_size": 6.6}, "r²SCAN-D4 against ωB97M-V": {"on_each_member's_sign": {"agree": 4, "disagree": 0}, "on_each_pair's_order": {"agree": 6, "disagree": 0}, "mean_difference": -0.118, "mean_absolute_difference_as_percent_of_the_mean_size": 6.0, "mean_absolute_difference_in_changes_between_members_as_percent_of_their_mean_size": 17.6}, "B2GP-PLYP-D3(BJ) against ωB97M-V": {"on_each_member's_sign": {"agree": 4, "disagree": 0}, "on_each_pair's_order": {"agree": 5, "disagree": 0, "too_close_to_tell": 1}, "mean_difference": 0.075, "mean_absolute_difference_as_percent_of_the_mean_size": 3.8, "mean_absolute_difference_in_changes_between_members_as_percent_of_their_mean_size": 9.1}}}]}